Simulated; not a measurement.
{"reaction": "[Cu(H₂O)₆]²⁺ + C₂H₂O₂S²⁻ ⇌ [Cu(C₂H₂O₂S)(H₂O)₃] + 3 H₂O", "what": "Binding of C₂H₂O₂S²⁻, to give Cu(II) with 1 × thioglycolate, at a net charge of 0", "ligand": {"name": "thioglycolate", "as_a_neutral_molecule": "C₂H₄O₂S", "SMILES_without_its_movable_protons,_and_with_its_donors_numbered": "[S-:1]CC([O-:2])=[O:3]"}, "about": "An equilibrium in water at 25 °C and infinite dilution, of the sort that decides what wet etches, cleans and polishes dissolve and keep in solution. A complex here has one central atom, and is given in its lowest form found, with whatever number of bound waters that has. Ions and ligands are crossed to fill series, so many of these species would really precipitate, polymerise or react further, or form too slowly to be seen, and none of that is considered.", "series": ["Binding of C₂H₂O₂S²⁻, to give M(II) with 1 × thioglycolate, at a net charge of 0", "Binding of L, with a charge of −2, to give Cu(II) with 1 × L, at a net charge of 0", "Binding of C₂H₂O₂S²⁻, to give Cu(II) with n × thioglycolate, at a net charge of +2 − 2n"], "method": {"solvent": "There are two models of the water, both inside a continuum. The fuller one gives each solute 12 explicit outer waters, beyond any that are bound to its centre. The other has no outer waters. The continuum has no hydrogen bonds, and hydrates small or highly charged ions too weakly, so without outer waters a reaction that neutralises charge is often too favourable by many powers of ten.", "structures": "The learned potential OrbMol-v2, with a cheap continuum and corrections from DFT, searched the number of bound waters, the donors, the protons' places, the shape and the conformation. The lowest forms were then relaxed in B3LYP-D4 by PySCF, in C-PCM water with SMD's radii, with def2-SVP on H to F, def2-TZVP on heavier atoms (less the main groups' f functions), and diffuse functions on N, chalcogens and halogens. They were ranked by their free energy in ωB97M-V, the main method, less 8 kJ/mol for each bound water, which is our estimate of its gain from outer waters. The lowest was given outer waters, as were any close second and any likely form with one or two more bound waters, which may last only among outer ones. The lowest of those was then taken, by that method and the potential's vibrations, or by DFT's own where those were in doubt. It's used in every method. The model with no outer waters uses the form from which that cluster was begun, which needn't be its own lowest. Except under its clusters, a species is described below as it is with no outer waters.", "outer_waters": "The learned potential searched about 250 arrangements of the outer waters on that form, and B3LYP-D4 relaxed the whole of the likeliest cluster in which the solute keeps its protons and ligands. Its vibrations are from one-sided differences of DFT's forces, less the potential's estimate of their anharmonic error. A solute X has the chemical potential of X(H₂O)₁₂, less that of (H₂O)₁₂ at a twelfth of the liquid's concentration. One minimum so stands for the liquid's many arrangements. Bound waters may come off as it relaxes, which leaves more than 12 outer ones, and those further ones are subtracted at water's own chemical potential. The solute's conformation isn't searched again among the waters, so it may keep an inner hydrogen bond that they would really open. A free ligand, or an ion with only water's ligands, usually has the mean of two or three independent searches. Any CCSD(T) value with outer waters is ωB97M-V's, plus what CCSD(T) changes in the reaction without them, in which each proton is for this counted as H₃O⁺ less H₂O. There is none if a species has another form among the waters.", "free_energies": "All methods share the terms for nuclear motion: a rigid rotor with B3LYP-D4's unscaled harmonic vibrations, from differences of its forces, with Grimme's free-rotor entropy for modes under about 100 cm⁻¹. Small imaginary wavenumbers, which waters' nearly free turns often give, count as real. The terms include the spin's multiplicity and the symmetry number, which for a complex and its clusters is that of its donors on the nearest ideal polyhedron, halved if it's chiral and its ligand isn't. A linear complex has the whole molecule's, if that is larger. Other forms, conformers and orbital degeneracy aren't counted. Solutes are at 1 mol/L, and water is the pure liquid.", "energies": "Final energies are single points by PySCF, in the def2-TZVPD basis with density fitting, in SMD's continuum of water at 25 °C, with SMD18's radii for Br and I and at least 2 Å for each metal. Elements past Kr have def2's scalar-relativistic core potentials, and there is no other relativity, no spin–orbit coupling and no counterpoise correction. The second continuum is C-PCM, with 1.2 times the van der Waals radii (1.32 Å for H, and at least 2.4 Å for metals) and no surface tensions. The values in a vacuum are on the same structures. There most ions with two or more negative charges don't bind their last electrons, which only the basis holds in. Open shells are unrestricted. Several fillings of the centre's open shell were tried where its levels lie close.", "water": "With outer waters, a water molecule's chemical potential is the step from (H₂O)₁₂ to (H₂O)₁₃, by the means of about 16 searches of each. Without them, it's that of one molecule in the continuum, at 55.34 mol/L.", "properties": "Charges, spins and Wiberg's bond orders are of ωB97M-V's orbitals in SMD, in intrinsic atomic orbitals that are built on the free atoms' Hartree–Fock orbitals. The frontier levels are that calculation's too, where the lowest empty one is often a diffuse state, and the dipole is about the centre of mass.", "tests": "Of 464 species that were searched again with twice the starts, 13 came out over 14 kJ/mol lower with outer waters, which is 2.5 powers of ten in a constant, and 13 as much higher. The largest fall was 25 kJ/mol. Of 925 searches of outer waters on ions that had several, 1 ended over 25 kJ/mol above their middle one, or the lower of two. Such a stray is left out, but wouldn't be noticed in a complex with a ligand, which nearly always has only one. In 189 reactions with no outer waters, ωB97M-V/def2-QZVPPD was 2.9 kJ/mol from the main method on average (4.2% of their free energies' mean size). In 189 reactions with no outer waters, ωB97M-V by Psi4 was 0.9 kJ/mol from the main method on average (1.3% of their free energies' mean size).", "runs": "The runs below include those on rival forms, whose warnings needn't apply to the forms that are used."}, "results": [{"model": "with 12 outer waters", "equation": "[Cu(H₂O)₆]²⁺ + C₂H₂O₂S²⁻ ⇌ [Cu(C₂H₂O₂S)(H₂O)₃] + 3 H₂O", "known_error": "Against 553 binding constants that were measured, or follow from measured constants, ωB97M-V's values with 12 outer waters were 2.5 powers of ten off on average (50% of their mean size), with a mean error of +1.8. The other methods' average misses were: PBE0-D3(BJ) 3.3, r²SCAN-D4 2.9, CCSD(T) 2.5 (on 131). Between like-charged cases that differ only in the ion or the ligand, the 2741 changes were off by 67% of their measured mean size, and 92% of the 1754 of a power of ten or more had the right sign. Within one oxidation state, the 2708 changes were off by 67% of their measured mean size, and 92% of the 1736 of a power of ten or more had the right sign. The check of ωB97M-V, whose marks were 2 powers of ten, 50% and 85%, was missed. For the 172 with a ligand that we class, like this one, as binding by two donors, the mean error was +2.3, with a standard deviation of 1.8. For the 77 with this case's charges, the mean error was +2.1, with a standard deviation of 2.1. For the 59 with this ion, the mean error was +2.8, with a standard deviation of 2.0. For the 3 with this ligand, the mean error was +0.9.", "scatter": "Independent searches of one solute's outer waters scatter by about 6 kJ/mol, which here is a standard deviation of about 1.3 in the value.", "log₁₀ K of binding": {"ωB97M-V": 14.3, "PBE0-D3(BJ)": 17.6, "r²SCAN-D4": 18.0}, "agreement": "The 3 methods agree in sign, and span 3.7, or 26% of ωB97M-V's value. They share the structures and the model of the water, whose errors aren't in that spread."}, {"model": "with no outer waters", "equation": "[Cu(H₂O)₆]²⁺ + C₂H₂O₂S²⁻ ⇌ [Cu(C₂H₂O₂S)(H₂O)₃] + 3 H₂O", "known_error": "Against 553 binding constants that were measured, or follow from measured constants, ωB97M-V's values with no outer waters were 9.3 powers of ten off on average (185% of their mean size), with a mean error of +9.3. The other methods' average misses were: PBE0-D3(BJ) 10.0, r²SCAN-D4 10.1, LC-ωPBE-D3(BJ) 10.4, CCSD(T) 9.1 (on 188). Between like-charged cases that differ only in the ion or the ligand, the 2741 changes were off by 121% of their measured mean size, and 93% of the 1754 of a power of ten or more had the right sign. Within one oxidation state, the 2708 changes were off by 120% of their measured mean size, and 93% of the 1736 of a power of ten or more had the right sign. The check of ωB97M-V, whose marks were 2 powers of ten, 50% and 85%, was missed. For the 172 with a ligand that we class, like this one, as binding by two donors, the mean error was +9.8, with a standard deviation of 4.6. For the 77 with this case's charges, the mean error was +10.2, with a standard deviation of 3.4. For the 59 with this ion, the mean error was +9.6, with a standard deviation of 5.4. For the 3 with this ligand, the mean error was +14.3.", "log₁₀ K of binding": {"ωB97M-V": 32.0, "PBE0-D3(BJ)": 34.6, "r²SCAN-D4": 36.3, "LC-ωPBE-D3(BJ)": 36.8}, "agreement": "The 4 methods agree in sign, and span 4.8, or 15% of ωB97M-V's value. They share the structures and the model of the water, whose errors aren't in that spread.", "in_another_continuum": {"ωB97M-V in C-PCM": 34.7}}], "free_energy's_parts_kJ_per_mol": {"ωB97M-V energy in a vacuum": -1659.1, "ωB97M-V SMD solvation": 1524.0, "B3LYP-D4 nuclear motion, with spin and symmetry": -47.7, "total with no outer waters": -182.9, "ωB97M-V change to the model with outer waters": 101.0, "total with 12 outer waters": -81.8}, "species": [{"species": "[Cu(H₂O)₆]²⁺", "spin": "doublet", "spins_tried": ["doublet"], "ωB97M-V_⟨S²⟩": 0.751, "coordination_number": 6, "shape": "octahedral", "bonds_to_the_centre": [{"donor": "H₂O", "B3LYP-D4_lengths_Å": [2.022, 2.025, 2.027, 2.028, 2.302, 2.309], "ωB97M-V_bond_orders": [0.18, 0.18, 0.18, 0.18, 0.07, 0.07]}], "ωB97M-V_charges_e": {"Cu": 1.49, "H₂O, on average": 0.09}, "ωB97M-V_spin_on_the_centre": 0.81, "most_positive_proton": {"on": "O", "ωB97M-V_charge_e": 0.442, "B3LYP-D4_bond_length_Å": 0.973}, "ωB97M-V_levels_eV": {"highest filled": -11.1, "lowest empty": -1.126}, "ωB97M-V_dipole_D": 3.8, "ωB97M-V_SMD_solvation_energy_kJ_per_mol": -919.8, "B3LYP-D4_zero_point_energy_kJ_per_mol": 385.2, "B3LYP-D4_symmetric_stretch_of_the_bonds_to_the_centre_cm⁻¹": 373, "symmetry_number": 24, "searched": {"relaxations by the learned potential": 264, "constitutions ranked by DFT": 8, "forms that DFT began to relax": 6}, "other_forms": [{"form": "[Cu(H₂O)₅]²⁺", "spin": "doublet", "shape": "square pyramidal", "donors": {"H₂O": 5}, "free_energy_above_it_with_no_outer_waters_kJ_per_mol": {"ωB97M-V": 5.5, "PBE0-D3(BJ)": 2.9, "r²SCAN-D4": 5.8, "LC-ωPBE-D3(BJ)": -0.2}}, {"form": "[Cu(H₂O)₄]²⁺", "spin": "doublet", "shape": "square planar", "donors": {"H₂O": 4}, "free_energy_above_it_with_no_outer_waters_kJ_per_mol": {"ωB97M-V": 33.1, "PBE0-D3(BJ)": 29.0, "r²SCAN-D4": 35.6, "LC-ωPBE-D3(BJ)": 23.6}}], "its_clusters_with_outer_waters": [{"hydrogen_bonds_given_to_the_outer_waters": 12, "hydrogen_bonds_taken_from_them": 5, "ωB97M-V_charge_on_them_e": 0.58, "B3LYP-D4_bonds_to_the_centre_Å": {"H₂O": [2.018, 2.023, 2.03, 2.035, 2.403, 2.435]}, "ωB97M-V_chemical_potential_less_that_with_no_outer_waters_kJ_per_mol": -25.5}, {"hydrogen_bonds_given_to_the_outer_waters": 12, "hydrogen_bonds_taken_from_them": 4, "ωB97M-V_charge_on_them_e": 0.6, "B3LYP-D4_bonds_to_the_centre_Å": {"H₂O": [1.963, 1.994, 2.066, 2.082, 2.33, 2.508]}, "ωB97M-V_chemical_potential_less_that_with_no_outer_waters_kJ_per_mol": -27.8}, {"hydrogen_bonds_given_to_the_outer_waters": 12, "hydrogen_bonds_taken_from_them": 4, "ωB97M-V_charge_on_them_e": 0.62, "B3LYP-D4_bonds_to_the_centre_Å": {"H₂O": [2.004, 2.019, 2.022, 2.033, 2.425, 2.428]}, "ωB97M-V_chemical_potential_less_that_with_no_outer_waters_kJ_per_mol": -25.9}]}, {"species": "C₂H₂O₂S²⁻", "spin": "singlet", "ωB97M-V_most_negative_donor's_charge_e": -0.82, "ωB97M-V_levels_eV": {"highest filled": -6.967, "lowest empty": 1.146}, "ωB97M-V_dipole_D": 4.04, "ωB97M-V_SMD_solvation_energy_kJ_per_mol": -879.8, "B3LYP-D4_zero_point_energy_kJ_per_mol": 104.7, "symmetry_number": 1, "searched": {"relaxations by the learned potential": 132, "constitutions ranked by DFT": 1, "forms that DFT began to relax": 2}, "its_clusters_with_outer_waters": [{"hydrogen_bonds_given_to_the_outer_waters": 0, "hydrogen_bonds_taken_from_them": 9, "ωB97M-V_charge_on_them_e": -0.71, "ωB97M-V_chemical_potential_less_that_with_no_outer_waters_kJ_per_mol": -62.3}, {"hydrogen_bonds_given_to_the_outer_waters": 0, "hydrogen_bonds_taken_from_them": 9, "ωB97M-V_charge_on_them_e": -0.73, "ωB97M-V_chemical_potential_less_that_with_no_outer_waters_kJ_per_mol": -64.8}, {"hydrogen_bonds_given_to_the_outer_waters": 0, "hydrogen_bonds_taken_from_them": 8, "ωB97M-V_charge_on_them_e": -0.7, "ωB97M-V_chemical_potential_less_that_with_no_outer_waters_kJ_per_mol": -62.7}]}, {"species": "[Cu(C₂H₂O₂S)(H₂O)₃]", "spin": "doublet", "spins_tried": ["doublet"], "ωB97M-V_⟨S²⟩": 0.754, "coordination_number": 5, "shape": "square pyramidal", "opposite_each_other": ["H₂O and carboxyl O of C₂H₂O₂S", "H₂O and thiol S of C₂H₂O₂S"], "bonds_to_the_centre": [{"donor": "carboxyl O of C₂H₂O₂S", "B3LYP-D4_lengths_Å": [1.955], "ωB97M-V_bond_orders": [0.24]}, {"donor": "thiol S of C₂H₂O₂S", "B3LYP-D4_lengths_Å": [2.264], "ωB97M-V_bond_orders": [0.5]}, {"donor": "H₂O", "B3LYP-D4_lengths_Å": [2.078, 2.103, 2.361], "ωB97M-V_bond_orders": [0.14, 0.11, 0.06]}], "ωB97M-V_charges_e": {"Cu": 1.25, "C₂H₂O₂S": -1.45, "H₂O, on average": 0.07}, "ωB97M-V_spin_on_the_centre": 0.63, "most_positive_proton": {"on": "O", "ωB97M-V_charge_e": 0.438, "B3LYP-D4_bond_length_Å": 0.972}, "ωB97M-V_levels_eV": {"highest filled": -8.17, "lowest empty": -0.596}, "ωB97M-V_dipole_D": 17.48, "ωB97M-V_SMD_solvation_energy_kJ_per_mol": -183.2, "B3LYP-D4_zero_point_energy_kJ_per_mol": 300.3, "symmetry_number": 0.5, "searched": {"relaxations by the learned potential": 176, "constitutions ranked by DFT": 32, "forms that DFT began to relax": 9}, "other_forms": [{"form": "[Cu(C₂H₂O₂S)(H₂O)₂]", "spin": "doublet", "shape": "square planar", "donors": {"thiol S of C₂H₂O₂S": 1, "carboxyl O of C₂H₂O₂S": 1, "H₂O": 2}, "free_energy_above_it_with_no_outer_waters_kJ_per_mol": {"ωB97M-V": -0.5, "PBE0-D3(BJ)": -3.0, "r²SCAN-D4": -0.1, "LC-ωPBE-D3(BJ)": -4.7}}], "B3LYP-D4_harmonic_wavenumbers_cm⁻¹": "27 37 58 66 84 91 101 113 122 150 167 176 227 237 306 330 338 361 366 431 446 522 555 572 607 701 780 897 937 1162 1237 1368 1394 1577 1580 1583 1607 3054 3109 3742 3751 3761 3814 3828 3839", "B3LYP-D4_atoms_Å": "Cu 0.000 0.000 0.000; S 1.529 0.445 -1.608; C 0.591 1.803 -2.398; C -0.819 2.002 -1.854; O -1.191 1.306 -0.835; O -1.563 2.839 -2.395; H 0.510 1.627 -3.481; H 1.122 2.759 -2.268; O -1.668 -0.818 0.985; O 0.478 1.310 1.905; O 1.080 -1.522 0.913; H -1.495 -1.097 1.899; H -2.412 -0.196 1.041; H 1.276 1.831 1.725; H 0.717 0.758 2.667; H 2.001 -1.268 1.091; H 1.140 -2.328 0.374", "its_clusters_with_outer_waters": [{"hydrogen_bonds_given_to_the_outer_waters": 5, "hydrogen_bonds_taken_from_them": 7, "ωB97M-V_charge_on_them_e": 0.0, "B3LYP-D4_bonds_to_the_centre_Å": {"carboxyl O of C₂H₂O₂S": [1.957], "thiol S of C₂H₂O₂S": [2.295], "H₂O": [2.046, 2.05, 2.403]}, "ωB97M-V_chemical_potential_less_that_with_no_outer_waters_kJ_per_mol": -15.7}], "the_first_cluster's_B3LYP-D4_atoms_Å": "Cu 0.000 0.000 0.000; S 1.567 0.253 -1.658; C 0.567 1.350 -2.727; C -0.828 1.645 -2.196; O -1.166 1.166 -1.053; O -1.604 2.345 -2.874; H 0.462 0.905 -3.728; H 1.079 2.316 -2.857; O -1.691 -0.784 0.854; O 0.390 1.667 1.686; O 1.115 -1.298 1.120; H -1.784 -0.683 1.838; H -2.535 -0.411 0.476; H 1.265 2.026 1.415; H 0.532 1.131 2.499; H 2.073 -1.162 1.038; H 0.942 -2.257 0.829; O 0.531 -2.785 -2.347; H 0.882 -1.872 -2.235; H 1.142 -3.213 -2.967; O 0.532 -0.258 3.688; H 0.773 -0.805 2.913; H -0.445 -0.353 3.740; O 2.703 2.498 0.423; H 3.556 2.234 0.804; H 2.524 1.827 -0.275; O -2.211 -0.570 3.501; H -2.636 -1.444 3.644; H -2.921 0.097 3.354; O -2.097 -3.535 0.992; H -2.001 -2.567 0.844; H -2.389 -3.588 1.926; O -2.045 2.712 1.092; H -1.156 2.526 1.476; H -2.001 2.212 0.249; O -3.053 -3.236 3.669; H -2.625 -3.718 4.395; H -3.997 -3.441 3.758; O 0.564 -3.695 0.270; H -0.379 -3.782 0.551; H 0.530 -3.485 -0.694; O -3.901 1.394 2.591; H -3.235 1.953 2.111; H -4.470 2.009 3.077; O -4.152 2.276 -1.701; H -3.263 2.327 -2.126; H -4.179 3.048 -1.094; O -4.108 0.127 0.066; H -4.108 0.874 -0.582; H -4.286 0.552 0.930; O -4.023 4.409 0.167; H -4.766 4.389 0.789; H -3.287 3.958 0.636"}], "run_times": ["a search by a learned potential (OrbMol-v2, with a cheap continuum), with single points by B3LYP-D4 in C-PCM water in PySCF, 3 runs (3 to 19 atoms): 18 to 197 s each on 8 vCPUs (AMD EPYC).", "relaxation of the likeliest forms by B3LYP-D4 in C-PCM water, in PySCF (19 atoms): 597 s on 8 vCPUs (AMD EPYC).", "a search by a learned potential (OrbMol-v2, with a cheap continuum), with single points and forces by B3LYP-D4 in C-PCM water in PySCF, 2 runs (19 to 23 atoms): 230 to 923 s each on 8 vCPUs (AMD EPYC).", "relaxation of the likeliest forms by B3LYP-D4 in C-PCM water, in PySCF, 2 runs (3 to 7 atoms): 17 to 64 s each on 4 vCPUs (AMD EPYC).", "vibrations by B3LYP-D4 in C-PCM water, in PySCF, 2 runs (3 to 7 atoms): 5 to 63 s each on 4 vCPUs (AMD EPYC).", "def2-TZVPD single points in PySCF, in four functionals in SMD water, and in ωB97M-V also in C-PCM and a vacuum, 10 runs (3 to 19 atoms): 11 to 541 s each on 4 vCPUs (AMD EPYC).", "vibrations by B3LYP-D4 in C-PCM water, in PySCF, 5 runs (13 to 19 atoms): 98 to 415 s each on 16 vCPUs (AMD EPYC, Intel Xeon).", "a search of outer waters by a learned potential (OrbMol-v2, with a cheap continuum), 8 runs (43 to 56 atoms): 372 to 1,183 s each on 32 vCPUs (AMD EPYC, Intel Xeon).", "relaxation with outer waters by B3LYP-D4 in C-PCM water, in PySCF, 7 runs (43 to 55 atoms): 437 to 1,700 s each on 16 vCPUs (AMD EPYC).", "vibrations with outer waters by B3LYP-D4 in C-PCM water, in PySCF, 15 runs (43 to 55 atoms): 1,373 to 2,540 s each on 32 vCPUs (AMD EPYC, Intel Xeon).", "def2-TZVPD single points in PySCF, in three functionals in SMD water, 6 runs (43 to 55 atoms): 531 to 1,498 s each on 16 vCPUs (AMD EPYC).", "relaxation of the likeliest forms by B3LYP-D4 in C-PCM water, in PySCF (23 atoms): 1,340 s on 16 vCPUs (Intel Xeon).", "a search for forms with more bound waters by a learned potential (OrbMol-v2, with a cheap continuum), with single points by B3LYP-D4 in C-PCM water in PySCF (20 atoms): 75 s on 8 vCPUs (AMD EPYC).", "def2-TZVPD single points in PySCF, in three functionals in SMD water, 2 runs (53 to 56 atoms): 948 to 1,490 s each on 32 vCPUs (AMD EPYC).", "relaxation with outer waters by B3LYP-D4 in C-PCM water, in PySCF (56 atoms): 1,206 s on 32 vCPUs (AMD EPYC)."]}